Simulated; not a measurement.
{"formula": "Cr2Te2Se", "space_group": "R-3m", "property": "magnetic ground state among collinear orders", "method": {"name": "r²SCAN+rVV10", "program": "dft", "known_error": "On insulators without a U in our tests, it told rightly whether a magnet has a net moment or is an antiferromagnet in 124 of 135, missed measured ordered moments by 0.4 μB on average, and gave an order to 9 of 22 that really have none. Its competing phases and elements may have used any of our builds. Put on one zero, their energies agreed within 0.13 meV per atom in nine of ten, but about one magnetic run in fifty ended in another state."}, "notes": ["The moments are spins alone, and a site's is that within a sphere whose radius is about 0.4 of its atom's shortest bond.", "The values with spin–orbit coupling rest on a further run, with no atom moved and the spins started along c. All the others leave it out.", "Without a U, the gap in r²SCAN+rVV10 of a compound with moments on an open d shell can be several times too narrow.", "With spin–orbit coupling a gap in r²SCAN+rVV10 is usually too narrow, so it needn't be nearer the real one than the gap without."], "caution": "Some of these results are doubtful; see the notes after them.", "structure": {"cell": {"a": 3.802, "c": 28.429}, "sites": [["Cr", "6c", 0, 0, 0.3864], ["Te", "6c", 0, 0, 0.2259], ["Se", "3a", 0, 0, 0]], "relaxed_in": "r²SCAN+rVV10", "starting_structure": "a calculated one from the Alexandria database"}, "values": {"magnetic_order": "antiferromagnetic", "kind_of_order_is_decided_in_this_method": true, "net_moment_μB_per_formula_unit": 0.0, "site_moments_μB": {"Cr": [3.16, -3.16], "Te": [0.22, -0.22]}, "with_spin_orbit": {"sizes_of_spin_moments_μB": {"Cr": 3.17, "Te": 0.22}}, "without_it_on_the_same_k_points": {"sizes_of_spin_moments_μB": {"Cr": 3.16, "Te": 0.22}}, "list_of_orders": [{"order": "the ground state's order (spins opposed in none of the Cr–Cr pairs at 3.78 Å, all at 3.80 Å, all at 5.36 Å and all at 6.50 Å)", "energy_meV_per_magnetic_atom": -17.9}, {"order": "spins opposed in none of the Cr–Cr pairs at 3.78 Å, all at 3.80 Å, all at 5.36 Å and none at 6.50 Å", "energy_meV_per_magnetic_atom": -15.8}, {"order": "spins opposed in none of the Cr–Cr pairs at 3.78 Å, none at 3.80 Å, none at 5.36 Å and all at 6.50 Å", "energy_meV_per_magnetic_atom": -1.2}, {"order": "parallel spins", "energy_meV_per_magnetic_atom": 0}]}, "ground_state": {"method": "r²SCAN+rVV10", "program": "dft", "energy_above_hull_meV_per_atom": 52}, "notes_on_the_results": {"notes": ["By their coarse meshes of k-points, the list's energies can be several meV off.", "Spins are opposed in all of the Cr–Cr pairs at 3.73 Å and in none at 3.80 Å. The spins form alternating (001) layers, 3.0 to 6.5 Å apart. The pairs that Se bridges at over 140° are Cr–Se–Cr at 5.33 Å (180°), all opposed.", "This is the lowest state found from eight collinear starts. The list's distances and energies, per Cr, are from rougher runs with fewer k-points, on the structure relaxed from parallel spins. With the two compared states relaxed and with the full k-points, this state lies 22 meV per Cr below parallel spins. The list leaves out further states, from +70 up. In the list, the state at 0 is a metal."]}}